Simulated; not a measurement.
{"material": "amorphous Ge₃₉Sb₂₂Te₃₉", "family": "selector and phase-change alloys", "design": {"base": "Ge", "second": "Te", "second_percent": 39, "third": "Sb", "third_percent": 22, "fourth": null, "fourth_percent": 0}, "nominal_atomic_percent": {"Ge": 39.0, "Sb": 22.0, "Te": 39.0}, "method": "One cell of this glass, which learned potentials quenched from the melt and DFT then relaxed. One cell's values scatter about the glass's. The melts were cooled under a load, which was chosen to bring six trial glasses near their measured densities. So fast a quench leaves more disorder than a real glass has, and the composition may really crystallise or unmix. The cells were relaxed in r²SCAN+rVV10 at one k-point, without spin, first by VASP and then more tightly by our DFT code, which moved this cell's atoms by up to 0.12 Å. The density, the neighbours, the spectrum and HSE06's levels are our DFT code's, of the cells as it left them. The moduli, the formation energy and any dielectric constant are VASP's, of the cells as VASP had left them. A cell counts as relaxed if no force is over 0.15 eV/Å. A learned potential proposes how the ions follow a strain or a field, and directions in which it slides are pinned. That can leave one cell's modulus a fifth too high. The moduli are Voigt's averages, an upper bound. Neighbours are counted within 0.4 Å of the sum of their covalent radii but not across four-membered rings, and their means are over the atoms. The mean bond length averages each kind of bond's median. The formation energy is from the elements' crystals and molecules, whose runs had their own cutoff and k-meshes, with no correction. The electrons' responses are plain r²SCAN's. The spectrum is our DFT code's, of independent electrons on a 2×2×2 mesh, with the empty bands raised by HSE06's shift. Tauc's line is fitted where α is 100,000 to 400,000 per cm. The index is at 1550 nm, from that spectrum alone. The index leaves out the defects' absorption, below the Tauc gap or under 0.25 eV in r²SCAN. A nearly gapless cell's index can be a fifth from the others'. In plain r²SCAN this cell's gap is 0.35 eV at Γ, but 0.12 eV on the spectrum's mesh, so a gap at Γ overstates its band gap.", "check_against_measurements": {"summary": "Against measurements on chalcogenide films and glasses, this method's mean error, and its root-mean-square error in a change, were: density 3% low and 4% (32 cases, and 1 with no value); Young's modulus 14% low and 20% (32 cases); index 7% high and 11% (18 cases); dielectric constant κ 4% high and 24% (8 cases, and 2 with no value); Tauc gap 22% low and 29% (27 cases). Over amorphous materials of all sorts, they were 1% high and 2% for 50 bond lengths, and 1% high and 13% for 53 coordination numbers. Between like materials the Tauc gap did no better than predicting no change. There were too few cases to judge dielectric constant κ. No formation energy or thermal conductivity was compared. The check didn't have our DFT code's relaxation, spectra and levels, so the errors with those are untested.", "properties": {"density": {"bar": "met", "least_change_taken_as_resolved": "10%"}, "Young's modulus": {"bar": "missed, with an error in a change of 20%, against a bar of 13% and 44% for predicting no change", "least_change_taken_as_resolved": "22%"}, "refractive index": {"bar": "missed, with an error in a change of 11%, against a bar of 3.5% and 22% for predicting no change", "least_change_taken_as_resolved": "13%"}, "mean bond length": {"bar": "missed, with an error in a change of 2.7% among films, against a bar of 2% and 22% for predicting no change", "least_change_taken_as_resolved": "4%"}, "mean coordination number": {"bar": "missed, with an error in a change of 13% (15% among films), against a bar of 10% and 69% for predicting no change", "least_change_taken_as_resolved": "17%"}}, "failed": {"Tauc gap, between like materials": "an error in a change of 29%, against a bar of 9% and 24% for predicting no change"}}, "atoms_in_the_cell": {"Ge": 39, "Sb": 22, "Te": 39}, "density_g_per_cm3": 5.638, "youngs_modulus_gpa": null, "mean_coordination": 3.1, "mean_bond_length_angstrom": 2.708, "formation_energy_ev_per_atom": 0.084, "refractive_index": 4.962, "tauc_gap_ev": 0.362, "bulk_modulus_gpa": null, "shear_modulus_gpa": null, "hse06_gap_between_levels_at_gamma_ev": 0.492, "failures": ["It gave no response to a field. As VASP had left it, its gap in r²SCAN is under 0.25 eV, which is too narrow for a finite field."], "structure_from_the_learned_potential": {"cubic_cell_side_angstrom": 14.532, "positions_angstrom": {"Ge": [[13.05, 9.05, 4.036], [4.732, 5.657, 8.359], [3.735, 12.409, 10.769], [1.379, 6.451, 6.818], [12.131, 2.486, 10.658], [9.063, 8.588, 4.91], [3.593, 13.556, 3.574], [9.417, 3.579, 13.181], [13.848, 13.7, 11.319], [13.989, 3.981, 9.899], [13.318, 4.031, 0.062], [7.453, 6.871, 3.857], [10.282, 9.351, 1.536], [5.353, 3.156, 12.897], [1.205, 12.482, 10.213], [3.276, 4.916, 6.552], [13.055, 9.493, 10.537], [12.473, 5.832, 11.057], [14.457, 0.499, 4.715], [12.909, 8.058, 0.296], [4.974, 11.684, 0.092], [6.865, 10.863, 9.897], [12.865, 1.457, 6.328], [3.268, 9.049, 1.671], [3.124, 4.301, 12.057], [7.36, 3.361, 6.878], [13.221, 12.044, 7.066], [2.183, 2.81, 7.113], [11.956, 14.117, 7.716], [2.194, 3.488, 3.418], [1.46, 2.829, 10.898], [11.175, 11.257, 10.993], [14.259, 3.155, 7.516], [11.846, 0.093, 10.133], [14.423, 4.496, 3.518], [10.98, 12.21, 4.197], [5.877, 5.793, 1.338], [12.555, 3.23, 2.364], [9.512, 8.075, 9.745]], "Sb": [[3.65, 6.577, 10.6], [4.445, 4.731, 4.155], [3.118, 1.504, 9.228], [10.943, 2.773, 5.005], [9.428, 0.586, 3.842], [6.492, 7.593, 7.757], [2.942, 13.306, 0.853], [2.439, 1.297, 4.894], [9.612, 2.11, 7.549], [0.818, 10.843, 13.101], [7.026, 9.437, 12.176], [1.337, 10.892, 1.419], [5.924, 11.685, 6.157], [1.53, 5.189, 14.113], [7.51, 0.479, 0.401], [5.557, 10.23, 2.251], [2.834, 7.459, 3.73], [0.668, 0.998, 12.744], [7.724, 1.609, 12.263], [5.91, 2.27, 4.867], [2.059, 2.662, 0.91], [6.329, 13.437, 10.316]], "Te": [[8.772, 10.845, 3.375], [0.087, 8.117, 12.637], [7.946, 2.985, 3.088], [7.041, 5.196, 13.462], [13.631, 5.303, 5.983], [5.754, 14.132, 7.62], [3.206, 11.735, 5.426], [10.168, 4.321, 10.586], [6.879, 6.998, 10.664], [4.748, 10.053, 8.558], [12.378, 11.017, 2.2], [1.065, 14.303, 8.328], [8.53, 5.705, 6.64], [12.137, 7.604, 8.904], [14.484, 12.435, 4.801], [8.996, 10.449, 8.493], [12.2, 1.991, 13.262], [3.972, 10.349, 12.505], [7.239, 8.224, 1.186], [3.425, 14.519, 12.41], [11.539, 5.916, 14.123], [7.237, 12.466, 13.616], [10.029, 9.176, 12.252], [0.268, 10.514, 8.68], [9.648, 13.77, 11.265], [12.721, 12.18, 13.195], [4.83, 2.643, 0.931], [11.494, 10.282, 6.139], [6.029, 3.544, 9.152], [9.416, 13.85, 7.114], [0.121, 6.867, 2.272], [13.707, 0.802, 2.25], [10.231, 0.175, 1.174], [1.594, 8.844, 5.86], [6.175, 13.613, 3.717], [5.44, 8.292, 4.934], [1.007, 6.686, 9.365], [3.822, 7.125, 14.467], [10.946, 7.382, 3.371]]}}, "structure_relaxed_by_dft": {"cubic_cell_side_angstrom": 14.564, "positions_angstrom": {"Ge": [[13.134, 9.487, 3.896], [4.794, 5.753, 8.367], [3.694, 12.572, 10.974], [1.318, 6.42, 6.89], [12.461, 2.485, 10.661], [9.233, 8.502, 4.926], [3.599, 13.512, 3.714], [9.632, 3.478, 12.925], [14.036, 13.79, 11.345], [14.307, 4.078, 9.899], [13.285, 3.998, 0.094], [7.542, 6.77, 3.957], [10.478, 9.416, 1.493], [5.651, 3.461, 13.279], [1.296, 12.606, 10.124], [3.291, 4.979, 6.56], [12.943, 9.846, 10.716], [12.618, 5.851, 11.135], [14.407, 0.446, 4.633], [12.631, 8.082, 0.335], [4.854, 11.75, 0.19], [6.698, 10.736, 9.882], [12.913, 1.42, 6.336], [3.124, 8.994, 1.685], [3.479, 4.443, 12.056], [7.249, 3.204, 6.918], [13.38, 11.978, 7.142], [2.241, 2.82, 7.062], [12.074, 14.068, 7.672], [2.131, 3.518, 3.394], [1.811, 2.949, 10.826], [10.693, 11.316, 10.19], [14.36, 3.054, 7.562], [12.038, 0.106, 10.057], [14.321, 4.337, 3.562], [10.855, 12.244, 4.352], [6.037, 6.099, 1.77], [12.443, 3.05, 2.379], [9.465, 7.956, 9.747]], "Sb": [[3.889, 6.777, 10.651], [4.407, 4.785, 4.15], [3.336, 1.54, 9.103], [10.922, 2.688, 5.091], [9.413, 0.533, 3.825], [6.619, 7.561, 7.596], [2.82, 13.347, 1.09], [2.357, 1.268, 4.825], [9.513, 1.988, 7.645], [0.745, 11.006, 13.295], [6.945, 9.561, 12.283], [1.244, 10.916, 1.54], [6.037, 11.63, 6.002], [1.746, 5.393, 13.897], [7.453, 0.583, 0.264], [5.405, 10.196, 2.294], [2.378, 7.319, 3.6], [0.925, 1.131, 12.622], [7.54, 1.745, 12.18], [5.757, 2.284, 4.88], [1.896, 2.913, 0.803], [6.247, 13.357, 10.228]], "Te": [[8.752, 10.752, 3.502], [14.416, 8.345, 12.818], [7.852, 2.853, 3.135], [7.557, 4.899, 14.461], [13.625, 5.178, 6.067], [5.841, 14.039, 7.542], [3.28, 11.597, 5.447], [10.474, 4.263, 10.348], [6.758, 6.92, 11.383], [4.711, 9.904, 8.418], [12.188, 11.42, 2.105], [1.278, 14.323, 8.181], [8.45, 5.513, 6.387], [12.161, 7.771, 9.149], [14.542, 12.418, 4.831], [8.855, 10.352, 8.403], [12.118, 1.983, 13.266], [3.926, 10.399, 12.559], [7.204, 8.416, 1.037], [3.57, 0.066, 12.595], [11.434, 5.891, 14.018], [7.222, 12.476, 13.837], [9.959, 9.44, 12.036], [0.418, 10.473, 8.847], [9.867, 13.677, 11.169], [12.929, 12.497, 13.352], [4.622, 2.397, 0.965], [11.675, 10.192, 6.17], [6.072, 3.657, 9.253], [9.488, 13.768, 7.149], [0.049, 6.602, 2.113], [13.667, 0.67, 2.167], [10.143, 0.333, 1.044], [1.105, 8.703, 5.718], [6.183, 13.649, 3.713], [5.49, 8.174, 5.082], [1.132, 6.805, 9.419], [3.886, 7.155, 14.491], [11.222, 7.527, 3.374]]}}, "structure_as_vasp_had_left_it": {"cubic_cell_side_angstrom": 14.577, "positions_angstrom": {"Ge": [[13.152, 9.504, 3.912], [4.797, 5.768, 8.367], [3.709, 12.575, 10.985], [1.313, 6.435, 6.896], [12.448, 2.489, 10.676], [9.252, 8.524, 4.954], [3.61, 13.52, 3.725], [9.627, 3.438, 12.983], [14.039, 13.791, 11.341], [14.292, 4.069, 9.905], [13.315, 4.007, 0.097], [7.56, 6.789, 3.973], [10.468, 9.426, 1.521], [5.631, 3.448, 13.249], [1.303, 12.612, 10.134], [3.291, 4.997, 6.558], [12.961, 9.802, 10.723], [12.615, 5.843, 11.151], [14.425, 0.455, 4.631], [12.613, 8.08, 0.344], [4.882, 11.741, 0.189], [6.736, 10.76, 9.914], [12.922, 1.428, 6.333], [3.123, 9.011, 1.682], [3.454, 4.443, 12.055], [7.262, 3.223, 6.903], [13.424, 12.0, 7.155], [2.236, 2.835, 7.068], [12.086, 14.084, 7.668], [2.117, 3.519, 3.392], [1.778, 2.941, 10.841], [10.732, 11.341, 10.25], [14.363, 3.067, 7.561], [12.039, 0.112, 10.054], [14.321, 4.346, 3.56], [10.877, 12.275, 4.347], [6.067, 6.044, 1.765], [12.448, 3.051, 2.371], [9.497, 7.963, 9.777]], "Sb": [[3.871, 6.787, 10.655], [4.377, 4.838, 4.123], [3.325, 1.545, 9.118], [10.93, 2.703, 5.084], [9.419, 0.542, 3.811], [6.631, 7.591, 7.626], [2.864, 13.378, 1.072], [2.367, 1.273, 4.838], [9.526, 2.001, 7.645], [0.74, 10.989, 13.27], [6.97, 9.549, 12.301], [1.252, 10.954, 1.512], [6.053, 11.647, 6.042], [1.74, 5.405, 13.918], [7.435, 0.554, 0.275], [5.408, 10.205, 2.323], [2.356, 7.348, 3.61], [0.901, 1.114, 12.65], [7.531, 1.717, 12.191], [5.767, 2.336, 4.836], [1.898, 2.904, 0.792], [6.274, 13.385, 10.264]], "Te": [[8.76, 10.777, 3.522], [14.425, 8.313, 12.836], [7.875, 2.882, 3.085], [7.547, 4.931, 14.36], [13.626, 5.195, 6.069], [5.858, 14.072, 7.573], [3.294, 11.607, 5.469], [10.449, 4.259, 10.401], [6.773, 6.932, 11.316], [4.738, 9.931, 8.449], [12.202, 11.428, 2.094], [1.28, 14.326, 8.179], [8.48, 5.536, 6.424], [12.177, 7.74, 9.131], [14.565, 12.436, 4.824], [8.902, 10.372, 8.441], [12.181, 1.969, 13.286], [3.939, 10.397, 12.567], [7.212, 8.403, 1.083], [3.565, 0.05, 12.618], [11.427, 5.873, 14.055], [7.261, 12.449, 13.853], [9.998, 9.443, 12.08], [0.441, 10.463, 8.87], [9.853, 13.722, 11.172], [12.897, 12.439, 13.293], [4.643, 2.457, 0.971], [11.693, 10.228, 6.183], [6.066, 3.654, 9.24], [9.495, 13.789, 7.141], [0.039, 6.617, 2.11], [13.685, 0.67, 2.16], [10.147, 0.318, 1.027], [1.067, 8.727, 5.737], [6.2, 13.69, 3.761], [5.497, 8.193, 5.094], [1.128, 6.791, 9.437], [3.909, 7.144, 14.528], [11.24, 7.534, 3.402]]}}, "notes_on_the_results": {"why_null": "Values of youngs_modulus_gpa, bulk_modulus_gpa and shear_modulus_gpa that aren't known to be sound are left out."}, "run_times": ["melt and quench on a learned NEP in LAMMPS, and an anneal on PET-MAD-S 1.6, 6 runs (100 atoms): 724 to 1,185 s each on 4 vCPUs (AMD EPYC, Intel Xeon).", "r²SCAN+rVV10 relaxation in our DFT code, 6 runs (100 atoms): 45 to 74 s each on 8 vCPUs (AMD EPYC).", "r²SCAN optical spectrum and HSE06 levels in our DFT code, 6 runs (100 atoms): 112 to 141 s each on 16 vCPUs (AMD EPYC)."]}